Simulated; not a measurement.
{"property": "how strain changes a hop's barrier", "host": "anatase TiO2", "formula": "TiO2", "defect": "an interstitial B", "symbol": "B_i", "method": "Plane-wave PAW DFT, in a supercell of 162 sites with one k-point away from Γ, Gaussian smearing of 0.01 eV and no symmetry, at 0 K and without vibrations, dispersion or spin–orbit coupling. The starts are the lowest form and the highest saddle of the lowest path for long-range travel that a search with elastic bands had found in r²SCAN, without strain and with an older build. r²SCAN relaxed the atoms to 0.005 eV/Å without strain, and to 0.01 at each strain of the series. The saddle, to twice those forces, came from a minimum-mode search that tested its curvature and order once but not its ends, and was mostly followed by relaxations across that mode and our own Newton steps along it. HSE06 and PBEsol each moved the atoms again, without strain. Each method has its own lattice and elastic constants, and its cutoff's middle is 570 eV in r²SCAN, 510 eV in HSE06 and 510 eV in PBEsol. Each relaxed cell was searched for lower electronic states. A strained one starts from the unstrained structure and magnetic order, so another form may come lower under strain. Dipoles come from the stress less the perfect supercell's, averaged over the defect's own symmetry. Charged formation energies have Kumagai and Oba's correction, with r²SCAN's static permittivity and its slope in the strain. Their dipoles take the band edge's own slope, in place of the program's estimated offset. A barrier is a plain difference of energies.", "known_error": "This kind missed its check against measurements. The main methods missed five measured migration volumes, all small, by 93% of their mean size on average. Only one was in a host with a gap, germanium, where r²SCAN has the right sign but over twice the size. No saddle's anisotropy was checked. A migration volume can depend on the supercell's size, mostly in oxides and Ge. In r²SCAN a larger supercell changed 13 of 77 migration volumes by over 10% and 0.5 Å³, with a median of 19% among those. Ten of them were among the 32 in oxides, and two among the five in Ge.", "definitions": "Strain and stress are positive in tension. The conventional cell's a lies along x and its b in the plane of x and y, and tensors are listed as xx, yy, zz, yz, xz and xy. The elastic dipole is minus the formation energy's slope in the strain, with the atoms' chemical potentials fixed. The relaxation volume is that energy's slope in the pressure, where 1 Å³ is 6.24 meV/GPa. It's the crystal's change of volume at a fixed number of sites. An atom's listed neighbours are only its nearest, and may leave out bonds that are over about a tenth longer. A charged defect's values depend on where its electrons go, and have the Fermi level tied to the valence band's top unless they name the conduction band. Where a strain splits either edge, dipoles and slopes take its mean. The barrier is the saddle's energy over the lowest form's, which needn't lie beside it, and leaves out the defect's formation. The migration dipole is the saddle's less the mean over the lowest form's orientations, and a positive migration volume means that pressure raises the barrier. Under biaxial strain the crystal is a film on the named plane with a free face, and under uniaxial stress a bar along the named direction with free sides, both by linear elasticity. Slopes are for the printed orientation under each equivalent plane or direction. The series takes at each sign the one that lowers the energy most, as if the defect could turn, and does so for the form and the saddle separately, so it gives the easiest copy of this hop, which needn't be enough for long-range travel. The barrier's slopes hold only while a strain splits the lowest form's orientations by less than kT.", "notes": ["This host's static permittivity grows quickly under tension, and its inverse is extrapolated linearly, so charged states' values there are less sure.", "This charge needn't be the stable one at a given Fermi level."], "host_crystal": {"space_group": "I4_1/amd", "a_b_c_Å": {"r²SCAN": [3.777, 3.777, 9.581], "HSE06": [3.759, 3.759, 9.586], "PBEsol": [3.77, 3.77, 9.553]}, "volume_per_atom_Å3": {"r²SCAN": 11.39, "HSE06": 11.29, "PBEsol": 11.31}, "bulk_modulus_GPa": {"r²SCAN": 189, "HSE06": 201, "PBEsol": 181}, "elastic_constants_in_r²SCAN_GPa": {"C11": 363, "C12": 159, "C13": 152, "C33": 209, "C44": 51, "C66": 65}, "band_gap_eV": {"r²SCAN": 2.52, "HSE06": 3.71, "PBEsol": 2.1}, "gap_under_pressure_meV_per_GPa": {"r²SCAN": -3.4, "HSE06": -1.3, "PBEsol": -7.5}}, "lowest_form": {"charge": 3, "net_spin_μB": 0, "structure_in_r²SCAN": {"point_group_within_0.1_Å": "m", "in_words": "One B lies between the sites, with 3 O at 1.37 to 1.39 Å. The host's other largest moves are O by 0.63 Å and O by 0.63 Å.", "nearest_atoms_Å": ["B 0.00 0.00 0.00", "O 1.27 -0.49 0.18", "O -1.27 -0.49 0.18", "O 0.00 1.33 -0.40"]}, "Bader_charges_and_volumes_in_r²SCAN": "B +2.42 e and 1.4 Å³; the perfect host's O -1.19 e and 13.6 Å³; the perfect host's Ti +2.37 e and 6.9 Å³", "elastic_dipole_eV": {"r²SCAN": [9.1, 11.0, 11.2, -0.2, 0.0, 0.0], "HSE06": [9.6, 11.7, 11.5, -0.3, 0.0, 0.0], "PBEsol": [9.1, 10.8, 10.8, -0.2, 0.0, 0.0]}, "relaxation_volume_Å3": {"r²SCAN": 9.1, "HSE06": 8.9, "PBEsol": 9.3}, "relaxation_volume_with_the_Fermi_level_at_the_conduction_band_Å3": {"r²SCAN": 7.5, "HSE06": 8.3, "PBEsol": 5.7}}, "saddle": {"charge": 3, "net_spin_μB": 0, "structure_in_r²SCAN": {"point_group_within_0.1_Å": "1", "in_words": "One B lies between the sites, with 4 O at 1.40 to 1.67 Å. The host's other largest moves are O by 0.62 Å, O by 0.56 Å and Ti by 0.31 Å.", "nearest_atoms_Å": ["B 0.00 0.00 0.00", "O -0.57 -0.78 1.02", "O -0.57 0.68 -1.09", "O 1.11 0.83 0.66", "O 1.16 -0.94 -0.75", "Ti 1.56 -1.18 1.25"]}, "Bader_charges_and_volumes_in_r²SCAN": "B +2.40 e and 1.3 Å³", "elastic_dipole_eV": {"r²SCAN": [15.0, 13.9, 12.5, 0.2, -0.4, 0.0], "HSE06": [15.2, 14.8, 13.6, 0.0, -0.5, -0.2], "PBEsol": [14.7, 13.8, 12.1, 0.3, -0.4, -0.1]}, "relaxation_volume_Å3": {"r²SCAN": 11.2, "HSE06": 11.3, "PBEsol": 11.3}, "relaxation_volume_with_the_Fermi_level_at_the_conduction_band_Å3": {"r²SCAN": 9.5, "HSE06": 10.6, "PBEsol": 7.6}}, "hop": {"largest_moves_between_its_ends": "B by (0.0, 1.0, 1.0) Å", "barrier_eV": {"r²SCAN": 1.16, "HSE06": 1.07, "PBEsol": 1.01}, "migration_dipole_eV": {"r²SCAN": [5.0, 3.9, 1.4, 0.2, -0.4, 0.0], "HSE06": [4.7, 4.3, 2.2, 0.0, -0.5, -0.2], "PBEsol": [4.8, 3.9, 1.4, 0.3, -0.4, -0.1]}, "migration_volume_Å3": {"r²SCAN": 2.1, "HSE06": 2.4, "PBEsol": 2.0}, "slopes_of_the_barrier": {"meV_per_%_of_biaxial_strain": {"(0 0 1)": {"r²SCAN": -69, "HSE06": -59, "PBEsol": -66}}, "meV_per_%_of_strain_under_uniaxial_stress": {"[1 0 0]": {"r²SCAN": -34, "HSE06": -26, "PBEsol": -33}, "[0 1 0]": {"r²SCAN": -21, "HSE06": -21, "PBEsol": -22}}}, "classical_rates_with_an_assumed_prefactor_of_1e13_per_s": {"at_400_°C": {"log10_of_hops_per_s": {"r²SCAN": 4.3, "HSE06": 5.0, "PBEsol": 5.5}, "factor_at_1_GPa_of_pressure": {"r²SCAN": 0.8, "HSE06": 0.77, "PBEsol": 0.81}, "range_of_the_methods_in_decades": 1.1}}}, "agreement_of_the_methods": "Each of the defect's volumes and slopes has 3 methods. Of the 8 that aren't close to zero, they agree on every sign, and their range is a median 16% of the largest size.", "series_in_r²SCAN": {"hydrostatic_pressure": {"volume_change_%": [-1.5, 0.0, 1.5], "pressure_GPa": [2.9, 0.0, -2.78], "lowest_form": {"mean_distance_from_B_to_its_3_nearest_O_Å": [1.377, 1.378, 1.379]}, "saddle": {"mean_distance_from_B_to_its_3_nearest_O_Å": [1.444, 1.446, 1.449]}, "barrier_eV": [1.189, 1.156, 1.116]}, "biaxial_strain_on_(0 0 1)": {"strain_%": [-2.0, -1.0, 0.0, 1.0, 2.0], "stress_GPa": [-5.89, -2.97, 0.0, 3.04, 6.17], "volume_change_per_unit_strain": 0.54, "lowest_form": {"mean_distance_from_B_to_its_3_nearest_O_Å": [1.37, 1.374, 1.378, 1.382, 1.385]}, "saddle": {"mean_distance_from_B_to_its_3_nearest_O_Å": [1.429, 1.44, 1.446, 1.454, 1.457]}, "barrier_eV": [1.259, 1.216, 1.156, 1.077, 0.974]}, "uniaxial_stress_along_[1 0 0]_unless_another_is_named": {"strain_%": [-1.0, 0.0, 1.0], "stress_GPa": [-2.46, 0.0, 2.42], "volume_change_per_unit_strain": 0.22, "lowest_form": {"direction": ["[1 0 0]", null, "[0 1 0]"], "mean_distance_from_B_to_its_3_nearest_O_Å": [1.377, 1.378, 1.379]}, "saddle": {"direction": ["[0 1 0]", null, "[1 0 0]"], "mean_distance_from_B_to_its_3_nearest_O_Å": [1.448, 1.446, 1.448]}, "barrier_eV": [1.188, 1.156, 1.133]}}, "run_times": ["r²SCAN relaxation and search for lower states of the perfect supercell, in the DFT code (162 atoms): 199 s on 8 vCPUs (AMD EPYC).", "r²SCAN relaxation and search for lower states, in the DFT code (163 atoms): 380 s on 8 vCPUs (AMD EPYC).", "r²SCAN relaxations and searches for lower states under strain of the perfect supercell, in the DFT code, 4 runs (162 atoms): 384 to 749 s each on 8 vCPUs (AMD EPYC).", "r²SCAN relaxations and searches for lower states under strain, in the DFT code (163 atoms): 2,535 s on 8 vCPUs (AMD EPYC).", "r²SCAN saddle search and search for lower states, in the DFT code (163 atoms): 1,412 s on 8 vCPUs (AMD EPYC).", "r²SCAN saddle searches and searches for lower states under strain, in the DFT code (163 atoms): 3,188 s on 8 vCPUs (AMD EPYC).", "HSE06 relaxation and search for lower states of the perfect supercell, in the DFT code (162 atoms): 39 s on one H200.", "HSE06 relaxation and search for lower states, in the DFT code (163 atoms): 41 s on one H200.", "HSE06 saddle search and search for lower states, in the DFT code (163 atoms): 48 s on one H200.", "PBEsol relaxation and search for lower states of the perfect supercell, in the DFT code (162 atoms): 100 s on 8 vCPUs (AMD EPYC).", "PBEsol relaxation and search for lower states, in the DFT code (163 atoms): 189 s on 8 vCPUs (AMD EPYC).", "PBEsol saddle search and search for lower states, in the DFT code (163 atoms): 677 s on 8 vCPUs (AMD EPYC)."]}